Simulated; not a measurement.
{"property": "adsorption energy beyond DFT", "adsorbate": "EtSH", "adsorbate_name": "ethanethiol", "adsorbate_formula": "C2H6S", "surface": "Ru(0001), with a full layer of H in fcc hollows", "series": ["Adsorption of H2S and the thiols, RSH, on Ru(0001), with a full layer of H in fcc hollows, changing the group R", "Adsorption of ethyl compounds, EtX, on Ru(0001), with a full layer of H in fcc hollows, changing the head group X", "Adsorption of EtSH on Ru(0001), changing how the surface is ended"], "definition": "The energy of the slab with one adsorbate, less those of the relaxed clean slab and the free adsorbate, so that a negative one means binding. It has no zero-point, thermal or spin–orbit term.", "slab": "The slab was cut from the bulk crystal, with 4 atomic layers. The lowest 2 are held at the bulk's places. Its cell has 64 Ru and 16 H, and one adsorbate on one side, which is 0.99 per nm².", "structures": "A value beyond DFT is from single points on r²SCAN+rVV10's lattice and structures, and not at its own minimum. The structure with the adsorbate is the lowest found in which it stays whole, from poses that learned potentials proposed. Its S is near enough to the surface's Ru for a long or partial bond.", "methods": {"RPA": "Exact exchange and the RPA's correlation on PBEsol's orbitals, with PAW, cutoffs of 570 eV for the orbitals and 200 eV for the response, and the DFT code's own corrections for that cutoff and for the mesh. It takes the whole slab, without spin, in a cell 24 Å high, with a shifted 2×2 mesh, and the free adsorbate in a box. The slab has Fermi–Dirac smearing of 0.1 eV.", "the functionals": "Plane-wave PAW DFT, with a dipole correction and Gaussian smearing of 0.2 eV, extrapolated to none. r²SCAN+rVV10 relaxed the slabs at a cutoff of 570 eV with a shifted 2×2 mesh, and their energies are single points with a shifted 3×3 mesh. rev-vdW-DF2 and vdW-DF2 each relaxed the lowest structure and its references again, with no search of its own (so a looser form may be lower in it) and with the slab scaled to its own lattice, at 510 eV (570 for vdW-DF2). The free adsorbate is in a box, at Γ with 0.01 eV of smearing, relaxed from a conformer that the learned potential OrbMol chose. The DFT code's cutoffs are the middle of a smooth edge, and its single points have its search for lower electronic states. The slab's runs have no spin."}, "known_errors": {"beyond DFT": "This sort of face and adsorbate is unchecked against measurements. Against 16 measured energies of NH₃ and small organic molecules on Cu, Ag, Au and Pt, RPA erred by 0.12 eV (18%) on average, and missed our marks for changes between like cases; r²SCAN+rVV10 erred by 0.22 eV (31%) in the same cases. In tests of convergence alone, a finer mesh or a higher response cutoff moved the RPA by 0.01 eV (1%) on average.", "the functionals": "This sort of face wasn't checked against measurements. On others r²SCAN+rVV10 mostly bound small adsorbates too strongly, with mean errors of 23% for atoms, radicals and CO on bare metals, 31% for other molecules there and 41% on bare conducting compounds. Against the RPA on its own structures, on Cu, Ru, Mo and TiN, r²SCAN+rVV10 bound molecules more strongly by 0.42 eV on average (44%, in 38 cases), and atoms and radicals by 0.45 eV (12%, in 17). rev-vdW-DF2 did so by 21% and 13%. In 70 random cases, two searches that were at least as thorough as this one differed by over 0.05 eV in five (by up to 1.2 eV, or about 50%), and in a sixth only one of them found a minimum with the molecule whole. So a lower structure is missed in a few per cent or more. In 25 cases, 1.3 to 2 times the area moved the energy by 0.02 eV on average (1%), and 0.19 at most. On ten metallic faces two more held layers moved CO's and O's energies by 0.06 eV on average (2%), and by 0.13 at most."}, "adsorption_energy_eV": {"RPA": -0.24, "r²SCAN+rVV10": -0.45, "rev-vdW-DF2": -0.4, "vdW-DF2": -0.34}, "agreement": "All the methods agree on the sign.", "structure": {"about": "In Å, from the slab's nearest atom, with z along the outward normal.", "cell_ang": [[10.788, 0.0, 0.0], [-5.394, 9.343, 0.0], [0.0, 0.0, 28.0]], "adsorbate": ["C 2.45 -1.15 2.99", "C 1.14 -0.43 2.74", "S -0.12 -1.63 2.22", "H 3.22 -0.44 3.26", "H 2.35 -1.87 3.81", "H 2.78 -1.69 2.10", "H 0.78 0.08 3.64", "H 1.25 0.31 1.94", "H -1.16 -0.79 2.15"], "nearest_atoms_of_the_slab": ["H 0.00 0.00 0.00", "H 2.68 -0.10 0.02", "H 4.06 -2.44 0.02", "H 1.43 -2.48 0.01", "H -2.69 -0.10 0.03", "H -1.45 -2.49 0.01", "H 1.35 2.25 0.03", "Ru 1.35 0.69 -1.01", "Ru 2.70 -1.66 -1.01", "Ru 0.00 -1.65 -0.96", "Ru -1.36 0.69 -1.01", "Ru -2.71 -1.65 -1.01", "H 5.39 -0.09 0.03", "H -1.35 2.24 0.03", "H 2.70 -4.77 0.03", "H 0.00 -4.75 0.03", "H 4.04 2.24 0.03"]}, "run_times": ["the RPA on PBEsol's orbitals, in the DFT code, 2 runs (80 to 89 atoms): 182 to 185 s each on one H200.", "the RPA on PBEsol's orbitals, for the free adsorbate, in the DFT code (9 atoms): 20 s on one H200."]}